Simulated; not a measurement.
{"material": "amorphous Ag₁₀Se₉₀", "family": "selector and phase-change alloys", "design": {"base": "Se", "second": "Ag", "second_percent": 10, "third": null, "third_percent": 0, "fourth": null, "fourth_percent": 0}, "nominal_atomic_percent": {"Ag": 10.0, "Se": 90.0}, "method": "One cell of this glass, which learned potentials quenched from the melt and DFT then relaxed. One cell's values scatter about the glass's. The melts were cooled under a load, which was chosen to bring six trial glasses near their measured densities. So fast a quench leaves more disorder than a real glass has, and the composition may really crystallise or unmix. VASP then calculated the cells in r²SCAN+rVV10 at one k-point, without spin. A cell counts as relaxed if no force is over 0.15 eV/Å. A learned potential proposes how the ions follow a strain or a field, and directions in which it slides are pinned. That can leave one cell's modulus a fifth too high. The moduli are Voigt's averages, an upper bound. Neighbours are counted within 0.4 Å of the sum of their covalent radii but not across four-membered rings, and their means are over the atoms. The mean bond length averages each kind of bond's median. The formation energy is from the elements' crystals and molecules, whose runs had their own cutoff and k-meshes, with no correction. The electrons' responses are plain r²SCAN's. The spectrum is of independent electrons on a finer mesh, with the empty bands raised by HSE06's shift. Tauc's line is fitted where α is 100,000 to 400,000 per cm. The index is at 1550 nm, from that spectrum alone. The index leaves out the defects' absorption, below the Tauc gap or under 0.25 eV in r²SCAN. A nearly gapless cell's index can be a fifth from the others'.", "check_against_measurements": {"summary": "Against measurements on chalcogenide films and glasses, this method's mean error, and its root-mean-square error in a change, were: density 3% low and 4% (32 cases, and 1 with no value); Young's modulus 14% low and 20% (32 cases); index 7% high and 11% (18 cases); dielectric constant κ 4% high and 24% (8 cases, and 2 with no value); Tauc gap 22% low and 29% (27 cases). Over amorphous materials of all sorts, they were 1% high and 2% for 50 bond lengths, and 1% high and 13% for 53 coordination numbers. Between like materials the Tauc gap did no better than predicting no change. There were too few cases to judge dielectric constant κ. No formation energy or thermal conductivity was compared.", "properties": {"density": {"bar": "met", "least_change_taken_as_resolved": "10%"}, "Young's modulus": {"bar": "missed, with an error in a change of 20%, against a bar of 13% and 44% for predicting no change", "least_change_taken_as_resolved": "22%"}, "refractive index": {"bar": "missed, with an error in a change of 11%, against a bar of 3.5% and 22% for predicting no change", "least_change_taken_as_resolved": "13%"}, "mean bond length": {"bar": "missed, with an error in a change of 2.7% among films, against a bar of 2% and 22% for predicting no change", "least_change_taken_as_resolved": "4%"}, "mean coordination number": {"bar": "missed, with an error in a change of 13% (15% among films), against a bar of 10% and 69% for predicting no change", "least_change_taken_as_resolved": "17%"}}, "failed": {"Tauc gap, between like materials": "an error in a change of 29%, against a bar of 9% and 24% for predicting no change"}}, "atoms_in_the_cell": {"Ag": 10, "Se": 90}, "density_g_per_cm3": 4.834, "youngs_modulus_gpa": 18.649, "mean_coordination": 2.56, "mean_bond_length_angstrom": 2.487, "formation_energy_ev_per_atom": 0.088, "bulk_modulus_gpa": 16.857, "shear_modulus_gpa": 7.087, "failures": [], "structure_from_the_learned_potential": {"cubic_cell_side_angstrom": 13.972, "positions_angstrom": {"Ag": [[0.969, 6.167, 8.0], [13.087, 3.903, 6.806], [9.407, 6.056, 12.601], [11.099, 8.363, 6.557], [1.135, 1.342, 2.68], [7.532, 1.154, 4.509], [6.796, 8.253, 7.698], [12.85, 8.991, 2.736], [5.551, 3.237, 4.988], [4.317, 1.053, 0.302]], "Se": [[0.308, 9.117, 8.389], [6.834, 4.75, 6.678], [4.241, 13.857, 3.866], [6.242, 12.534, 3.962], [8.667, 7.94, 5.955], [7.293, 9.643, 13.35], [10.719, 9.814, 9.243], [8.887, 10.752, 8.072], [1.927, 3.486, 1.602], [11.716, 11.208, 4.105], [6.242, 1.508, 8.649], [4.894, 9.969, 8.534], [2.88, 11.924, 12.069], [0.068, 4.798, 1.176], [2.42, 0.142, 7.587], [10.123, 5.907, 2.277], [9.139, 2.703, 6.079], [3.093, 12.167, 6.39], [4.446, 10.96, 1.221], [4.681, 12.762, 10.832], [12.195, 10.781, 6.367], [5.544, 0.967, 6.448], [10.001, 2.077, 9.007], [11.096, 5.885, 9.807], [2.769, 3.775, 5.65], [0.967, 5.354, 5.446], [5.031, 6.897, 5.848], [9.239, 10.46, 12.402], [6.509, 11.946, 1.671], [11.743, 12.579, 12.543], [9.324, 1.479, 2.445], [9.667, 13.179, 1.733], [7.912, 9.68, 4.519], [11.736, 5.422, 3.875], [1.032, 12.87, 3.509], [13.441, 3.823, 10.914], [5.201, 3.566, 8.975], [9.431, 13.32, 13.412], [5.129, 5.033, 2.95], [5.832, 4.788, 13.403], [8.337, 12.705, 9.214], [6.522, 7.512, 10.31], [11.335, 2.433, 3.198], [5.25, 11.979, 7.233], [5.135, 7.033, 13.751], [10.879, 1.812, 11.219], [12.664, 11.535, 0.388], [12.211, 6.281, 7.798], [10.187, 13.907, 8.188], [12.15, 9.171, 0.269], [8.993, 5.34, 8.765], [3.586, 9.946, 4.012], [7.707, 5.426, 10.753], [2.936, 1.351, 10.803], [13.757, 2.593, 8.975], [9.193, 2.986, 12.38], [8.866, 5.093, 5.482], [0.592, 0.849, 12.854], [9.876, 8.553, 11.037], [1.737, 9.261, 2.622], [5.162, 1.739, 2.763], [0.441, 9.78, 6.146], [12.793, 7.377, 4.701], [2.49, 2.421, 13.021], [3.594, 6.274, 8.252], [13.239, 1.154, 0.753], [11.331, 6.119, 0.234], [8.181, 8.204, 1.042], [13.64, 12.656, 9.551], [7.145, 1.88, 11.951], [0.984, 5.662, 10.802], [11.383, 2.085, 5.618], [12.718, 13.294, 3.811], [4.241, 6.94, 10.422], [2.976, 12.617, 0.367], [0.249, 8.489, 13.265], [12.273, 3.326, 0.364], [1.229, 10.933, 9.631], [13.734, 7.686, 11.097], [2.826, 6.896, 13.931], [2.833, 3.042, 9.227], [5.99, 10.849, 10.494], [2.184, 6.978, 2.231], [0.136, 13.62, 7.439], [5.926, 7.17, 3.662], [9.273, 9.562, 2.62], [1.868, 1.727, 5.124], [6.872, 4.386, 1.525], [6.788, 0.477, 13.778], [3.277, 8.752, 5.981]]}}, "structure_relaxed_by_dft": {"cubic_cell_side_angstrom": 14.115, "positions_angstrom": {"Ag": [[0.752, 5.974, 8.154], [13.376, 3.676, 6.799], [9.505, 6.085, 12.601], [11.273, 8.212, 6.776], [1.004, 1.792, 2.883], [7.816, 1.347, 4.57], [6.881, 8.173, 7.789], [13.621, 7.585, 2.225], [5.689, 3.413, 4.599], [4.637, 0.928, 0.064]], "Se": [[0.16, 8.834, 8.466], [6.812, 4.744, 6.471], [4.336, 0.015, 3.671], [6.392, 12.921, 3.841], [8.77, 8.021, 5.966], [7.603, 9.92, 13.507], [10.628, 9.72, 9.12], [8.868, 10.875, 8.02], [1.788, 4.016, 1.926], [12.17, 11.256, 4.091], [6.416, 1.534, 8.369], [4.951, 10.053, 8.602], [2.897, 11.875, 12.219], [0.118, 5.184, 0.848], [2.236, 0.011, 8.271], [10.022, 5.91, 2.286], [9.358, 2.869, 6.206], [3.083, 12.53, 6.64], [4.671, 10.994, 1.257], [4.637, 12.788, 10.941], [12.403, 10.72, 6.35], [5.644, 1.258, 6.147], [10.481, 1.926, 9.176], [11.088, 4.993, 9.807], [2.776, 3.788, 5.792], [1.04, 5.377, 5.542], [5.061, 6.999, 5.886], [9.62, 10.244, 12.426], [6.687, 12.115, 1.617], [12.358, 12.642, 13.21], [9.471, 1.414, 2.439], [9.815, 13.194, 1.975], [7.987, 9.823, 4.571], [11.654, 5.367, 3.878], [1.023, 13.32, 3.145], [13.558, 3.818, 10.956], [5.538, 3.578, 9.088], [10.019, 13.106, 13.799], [5.03, 5.32, 2.898], [5.124, 5.395, 13.373], [8.517, 12.826, 9.235], [6.333, 7.587, 10.362], [11.455, 2.387, 3.27], [5.243, 11.992, 7.196], [4.815, 7.709, 13.757], [11.221, 1.554, 11.422], [13.348, 11.395, 0.78], [12.13, 5.867, 7.868], [10.499, 13.882, 8.343], [12.39, 9.156, 0.565], [8.756, 5.47, 8.987], [3.769, 10.282, 4.404], [7.59, 5.527, 11.029], [3.662, 1.662, 11.386], [0.218, 2.674, 9.122], [9.658, 2.94, 12.588], [8.877, 5.3, 5.489], [0.759, 0.89, 13.159], [9.601, 8.447, 10.813], [1.835, 9.893, 3.132], [4.997, 1.933, 2.555], [0.486, 9.608, 6.286], [12.777, 7.288, 4.672], [2.617, 2.461, 13.386], [3.425, 6.31, 8.233], [13.438, 1.521, 0.782], [11.252, 6.318, 0.25], [8.178, 8.395, 1.118], [13.547, 12.257, 9.761], [7.473, 2.167, 12.214], [0.712, 5.926, 10.958], [11.504, 2.052, 5.663], [12.94, 13.455, 3.988], [4.022, 7.127, 10.353], [3.179, 12.597, 0.332], [13.563, 9.197, 12.497], [12.42, 3.625, 0.293], [1.05, 10.583, 9.832], [12.911, 7.383, 11.25], [2.531, 7.851, 0.088], [3.254, 3.168, 9.571], [6.05, 10.974, 10.555], [2.171, 7.646, 2.419], [0.066, 13.465, 7.807], [6.015, 7.373, 3.715], [9.389, 9.658, 2.696], [1.788, 1.777, 5.313], [6.449, 4.738, 1.102], [7.096, 0.435, 13.775], [3.345, 8.826, 6.237]]}}, "run_times": ["melt and quench on the learned potential PET-MAD-S 1.6 (with VASP's single points, to correct its pressure), 6 runs (100 atoms): 10,855 to 11,114 s each on 4 vCPUs (AMD EPYC).", "r²SCAN+rVV10 relaxation in VASP, 6 runs (100 atoms): 576 to 2,999 s each on 16 vCPUs (AMD EPYC, Intel Xeon).", "r²SCAN response to a field in VASP, 2 runs (100 atoms): 4,878 to 5,591 s each on 16 vCPUs (AMD EPYC).", "r²SCAN+rVV10 force constants in VASP, 2 runs (100 atoms): 711 to 842 s each on 16 vCPUs (AMD EPYC).", "r²SCAN+rVV10 elastic constants in VASP, 6 runs (100 atoms): 849 to 2,497 s each on 16 vCPUs (AMD EPYC, Intel Xeon).", "HSE06 levels in VASP, 4 runs (100 atoms): 182 to 420 s each on 16 vCPUs (AMD EPYC, Intel Xeon).", "r²SCAN optical spectrum in VASP, 4 runs (100 atoms): 554 to 1,433 s each on 16 vCPUs (AMD EPYC, Intel Xeon).", "r²SCAN response to a field in VASP, with no result, 2 runs: 93 to 112 s each on 16 vCPUs (AMD EPYC)."]}